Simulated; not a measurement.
{"formula": "WO3N2H4", "space_group": "P3_221", "property": "lattice thermal conductivity", "of": {"temperature_K": 300}, "method": {"name": "the phonons' Boltzmann equation by relaxation times, with three-phonon and isotope scattering, and wave-like tunnelling between branches, on forces from r²SCAN+U+rVV10", "program": "The DFT code and phono3py 4.13, with our own scripts for the force constants", "known_error": "In our tests near 300 K, some in PBEsol, crystals that were too anharmonic for this method or had imaginary modes came out at 0.3 to 4 times the measured value."}, "notes": ["Hydrogen's zero-point motion is large, and its effect on the force constants is left out. An element's sites are numbered in the order in which the structure lists them.", "Wavevectors q are in the reciprocal axes of the conventional cell.", "The values leave out spin–orbit coupling.", "The remaining notes are on the crystal's structure and ground state.", "In our tests on oxides, the gap in r²SCAN with a U missed measured ones by 0.5 eV on average, and was about as often too wide as too narrow.", "With spin–orbit coupling a gap in r²SCAN+U+rVV10 is usually too narrow, so it needn't be nearer the real one than the gap without."], "caution": "Some of these results are doubtful; see the notes after them.", "structure": {"cell": {"a": 5.749, "c": 9.195}, "sites": [["W", "3a", 0.1915, 0, "2/3"], ["O", "3b", 0.7995, 0, "1/6"], ["O", "6c", 0.2378, 0.4936, 0.2527], ["N", "6c", 0.006, 0.2567, 0.7547], ["H", "6c", 0.1242, 0.4512, 0.7199], ["H", "6c", 0.184, 0.3883, 0.9457]], "relaxed_in": "r²SCAN+U+rVV10 (U = 3 eV on W)", "starting_structure": "a measured one from the Crystallography Open Database"}, "values": {}, "ground_state": {"method": "r²SCAN+U+rVV10", "program": "dft", "energy_above_hull_meV_per_atom": 101, "magnetic_order": "none"}, "notes_on_the_results": {"notes": ["The conductivity isn't settled, since the fitted force constants give imaginary phonons, among them a long sound wave of 8i cm⁻¹ at q = (0, 0, 1/12) (in the Brillouin zone of P3_221), moving the atoms mostly perpendicular to c, with 70% of its kinetic energy on W, 18% on O (12% on O2) and 11% on N, which may be the fit's error or a real instability.", "With the imaginary modes simply left out, phono3py gives 2.3 W/(m K) at 300 K, as a mean over directions, with principal values from 2.1 to 2.8. That is by relaxation times and tunnelling, and without four-phonon scattering. It may be far off, and counts as no value. In our test in DFT, five real crystals with modes of up to 110i cm⁻¹ came out at 0.3 to 1.9 times their measured conductivities.", "Its harmonic spectrum, by frozen waves, leaves it unsettled whether any mode is imaginary. The lowest came out at 8i cm⁻¹ at Γ."]}, "run_times": {"this_property": ["Drawing of randomly displaced supercells: 3 s on 4 vCPUs (AMD EPYC).", "r²SCAN+U+rVV10 single point, 52 runs: from 8 s (90 atoms, 6 k-points) to 28 s (120 atoms, 6 k-points) on 16 vCPUs (AMD EPYC), summing to 13 min.", "r²SCAN+U DFPT permittivity and Born charges with their ground state (30 atoms, 48 k-points, further k-points of its own for the field's response): 24 s on 16 vCPUs (AMD EPYC).", "phono3py, harmonic phonons, after a fit of force constants to given forces (30 atoms, 147 q-points): 4.3 min on 16 vCPUs (AMD EPYC).", "phono3py, phonon Boltzmann transport by relaxation times with three-phonon scattering, after a fit of force constants to given forces (30 atoms, 147 q-points): 3.3 min on 16 vCPUs (AMD EPYC).", "Together these used 5.7 vCPU-hours."]}}